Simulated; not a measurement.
{"formula": "Sr2Ag2SbP", "space_group": "P-6m2", "property": "band gap", "method": {"name": "HSE06, without phonons or spin–orbit coupling, but for the values that name the coupling", "program": "dft", "known_error": "In our tests on 80 compounds of Cu or Ag, HSE06 missed the measured gap by 0.35 eV on average, and was usually too narrow."}, "notes": ["The change that spin–orbit coupling makes to the gap is from HSE06 made self-consistent with it."], "caution": "Some of these results are doubtful; see the notes after them.", "values": {"band_gap_eV": 0.3, "gap_type": "direct", "valence_top_at": "Γ", "conduction_bottom_at": "Γ", "least_direct_gap_eV": 0.3, "band_gap_with_spin_orbit_eV": 0.15, "least_direct_gap_with_spin_orbit_eV": 0.15}, "structure": {"cell": {"a": 4.598, "c": 8.387}, "sites": [["Sr", "2g", 0, 0, 0.2377], ["Ag", "1c", "1/3", "2/3", 0], ["Ag", "1f", "2/3", "1/3", 0.5], ["Sb", "1d", "1/3", "2/3", 0.5], ["P", "1e", "2/3", "1/3", 0]], "relaxed_in": "r²SCAN+rVV10", "starting_structure": "a calculated one from the Open Quantum Materials Database"}, "ground_state": {"method": "r²SCAN+rVV10", "program": "dft", "energy_above_hull_meV_per_atom": 41, "band_gap_eV": 0.0, "band_gap_with_spin_orbit_eV": 0.0, "magnetic_order": "none"}, "notes_on_the_results": {"notes": ["In so narrow a gap the coupling may have inverted the bands, which this calculation doesn't check.", "The remaining notes are on the crystal's structure and ground state.", "The crystal's relaxation began in space group P3m1 with 6 atoms in the primitive cell, and ended within 0.03 Å of the higher symmetry of space group P-6m2.", "The ground state's bands, in r²SCAN+rVV10, touch or overlap only slightly, and that functional can close a real gap."]}, "run_times": {"this_property": ["HSE06 single point (6 atoms, 144 k-points): 21 s on 16 vCPUs (AMD EPYC).", "HSE06 single point with band energies, 2 runs (6 atoms, 144 k-points, bands at 4 k-points): 31 to 36 s each on 16 vCPUs (AMD EPYC).", "HSE06+SOC single point with band energies, 3 runs (6 atoms, 144 k-points): from 2.5 min (bands at 1 k-point) to 5.5 min (bands at 4 k-points) on 16 vCPUs (AMD EPYC), summing to 12 min.", "Together these used 3.7 vCPU-hours."]}}